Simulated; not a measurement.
{"formula": "BaAu6Al2Sn2", "space_group": "P-1", "property": "relaxed structure and formation energy", "method": {"name": "r²SCAN", "program": "our DFT code", "known_error": "On alloys and other crystals with few anions or none in our tests, it missed measured formation enthalpies by 0.05 eV per atom and volumes by 1.5% on average. Its competing phases and elements may have used any of our builds. Put on one zero, their energies agreed within 0.13 meV per atom in nine of ten, but about one magnetic run in fifty ended in another state."}, "notes": ["The values with spin–orbit coupling rest on a further run, with no atom moved. All the others leave it out. In our tests on six compounds, our DFT code and VASP differed by 0.01 eV per atom on average in the coupling's effect on the formation energy.", "The hull is built from a list of measured and predicted phases of these elements, in the same method. Most of those were relaxed by a learned potential and then loosely by DFT, which in a few left the potential's cell as it was.", "In our tests the cohesive energies of 22 transition metals missed by 0.4 eV per atom on average, and a compound carries its elements' errors in proportion.", "The states at the Fermi level are averaged over about 0.1 eV.", "A label such as Au1 counts that element's sites, in the structure's order.", "The formation energy is relative to bcc Ba, fcc Au, fcc Al and grey Sn.", "Our list of phases has no other structure of this formula, so none was compared.", "r²SCAN puts grey tin, the reference for Sn, about 0.1 eV per atom too far below white tin, the metal (against the real difference in Mehl et al., arXiv:2010.07168). So a metal's formation energy can be about 0.1 eV too high for each Sn atom, as our fit to measured intermetallics also finds, with a wide scatter. That changes its energy above the hull only where elemental Sn is a competing phase."], "structure": {"cell": {"a": 6.372, "b": 6.617, "c": 6.978, "alpha": 95.24, "beta": 116.21, "gamma": 95.21}, "sites": [["Ba", "1a", 0, 0, 0], ["Au", "2i", 0.0355, 0.483, 0.8167], ["Au", "2i", 0.2333, 0.0978, 0.641], ["Au", "2i", 0.4543, 0.787, 0.9185], ["Al", "2i", 0.1053, 0.7046, 0.5541], ["Sn", "2i", 0.4341, 0.5579, 0.2644]], "relaxed_in": "r²SCAN", "before_relaxation": {"source": "a calculated one from the Alexandria database", "space_group": "P-1", "cell": {"a": 6.38, "b": 6.689, "c": 7.026, "alpha": 95.9, "beta": 116.53, "gamma": 93.43}, "sites": [["Ba", "1a", 0, 0, 0], ["Au", "2i", 0.0462, 0.482, 0.821], ["Au", "2i", 0.2396, 0.0912, 0.6348], ["Au", "2i", 0.4598, 0.785, 0.9197], ["Al", "2i", 0.1029, 0.7024, 0.5543], ["Sn", "2i", 0.4348, 0.5648, 0.2728]]}}, "values": {"formation_energy_eV_per_atom": -0.396, "energy_above_hull_meV_per_atom": 87, "cohesive_energy_eV_per_atom": 3.69, "band_gap_eV": 0.0, "states_at_fermi_level_per_eV_per_atom": 0.33, "unenhanced_sommerfeld_coefficient_mJ_per_K2_per_mol_of_atoms": 0.78, "density_g_per_cm3": 10.29, "volume_Å3_per_atom": 23.63, "magnetic_order": "none", "formation_energy_with_spin_orbit_eV_per_atom": -0.407, "band_gap_with_spin_orbit_eV": 0.0, "states_at_fermi_level_with_spin_orbit_per_eV_per_atom": 0.33, "dimensions_of_bonding": 3, "is_polar": false, "nearest_neighbours_Å": {"Au–Al": 2.49, "Au–Sn": 2.77, "Ba–Au": 3.41}, "neighbours": {"Ba": "12 Au at 3.41 to 4.01 Å and 2 Al at 3.86 Å", "Au1": "2 Al at 2.49 and 2.61 Å, 2 Sn at 2.77 and 2.99 Å, 3 Au (1 at 2.78, 1 at 2.96 and 1 at 3.31 Å) and 2 Ba at 3.57 and 3.60 Å", "Au2": "2 Al at 2.54 and 2.59 Å, 1 Sn at 2.78 Å, 4 Au at 2.81 to 3.31 Å and 2 Ba at 3.51 and 4.01 Å", "Au3": "1 Al at 2.50 Å, 4 Au at 2.81 to 2.97 Å, 2 Sn at 2.81 and 3.01 Å and 2 Ba at 3.41 and 3.57 Å", "Al": "5 Au at 2.49 to 2.61 Å, 1 Al at 2.79 Å and 1 Sn at 3.36 Å", "Sn": "5 Au at 2.77 to 3.01 Å, 1 Sn at 3.20 Å and 1 Al at 3.36 Å"}, "lowest_mixture_of_other_formulas": [{"formula": "BaAu5Al2", "space_group": "Pnma", "share_of_atoms": 0.654, "formation_energy_eV_per_atom": -0.625, "structure_is_by_analogy": true}, {"formula": "Au2Sn3", "space_group": "Pnma", "share_of_atoms": 0.273, "formation_energy_eV_per_atom": -0.115, "structure_is_from": "our own calculations"}, {"formula": "BaAu2Sn2", "space_group": "P4/nmm", "share_of_atoms": 0.045, "formation_energy_eV_per_atom": -0.641}, {"formula": "AuAl2", "space_group": "Fm-3m", "share_of_atoms": 0.027, "formation_energy_eV_per_atom": -0.483, "structure_is_from": "the Materials Project"}], "energy_above_that_mixture_meV_per_atom": 87}, "notes_on_the_results": {"notes": ["DFT reaches this structure both by itself and after a learned potential has taken the relaxation's first steps. No distortion of lower symmetry was looked for, except any that an order of spins or orbitals brings, so the crystal may be unstable against one.", "No lower state came from starting with parallel spins."]}, "run_times": {"relaxation_and_ground_state": ["The learned potential PET-MAD, first guess at the structure, which DFT may not use (11 atoms): 15 s on 4 vCPUs (AMD EPYC).", "Our DFT code, r²SCAN single point, 2 runs (11 atoms, 48 k-points, spin-polarised): 13 s each on 4 vCPUs (AMD EPYC).", "Our DFT code, r²SCAN single point, 4 runs (11 atoms): from 12 s (140 k-points, light settings) to 22 s (140 k-points, spin-polarised, light settings) on 16 vCPUs, summing to 61 s.", "Our DFT code, r²SCAN relaxation, 2 runs (11 atoms): 10 s (64 k-points, 6 steps) and 25 s (180 k-points, 9 steps) on 16 vCPUs (AMD EPYC).", "Our DFT code, r²SCAN single point with band energies (11 atoms, 180 k-points, bands at 514 k-points): 38 s on 16 vCPUs (Intel Xeon).", "Our DFT code, r²SCAN single point with density of states (11 atoms, 100 k-points, 800-point k-mesh for the density of states): 14 s on 16 vCPUs (AMD EPYC).", "Our DFT code, r²SCAN+SOC single point with density of states (11 atoms, 100 k-points, 800-point k-mesh for the density of states): 94 s on 16 vCPUs (AMD EPYC).", "Together these used 67 vCPU-minutes."]}}